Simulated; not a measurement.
{"material": "amorphous HfSiO₄", "defect": "Fe in place of Si", "method": "These results are calculated by density functional theory, in the hybrid HSE06 unless a key names another functional. The film is modelled by 6 periodic cells, with no surface, which were chosen from 8 for a low energy, a wide gap and few dangling bonds. First the learned potential PET-MAD-S 1.6 quenched them from the melt at about 70 K/ps, with springs to keep hot anions from pairing. r²SCAN then aged each by keeping whichever of over 100 local disturbances lowered it, and r²SCAN+rVV10 relaxed it to zero stress. Plain r²SCAN then relaxed its atoms once more. Each site is a random Si atom of a cell. The film only relaxes about the defect, and isn't melted or annealed with it, so an impurity that was there during growth may be bonded otherwise. Our plane-wave PAW DFT code relaxed each charge at fixed volume and spin, first in r²SCAN (500 eV) from distorted starts and from the neighbouring charges' structures, and then in HSE06 (450 eV) from the best of those, at Γ. Spin–orbit coupling and zero-point motion are left out. Charged cells have Kumagai and Oba's correction, and vertical levels that of Gake et al., both in our own code, with the film's dielectric constants from perturbation theory in r²SCAN, at Γ in one to three of its cells.", "known_error": "In our tests, mostly on vacancies, H and main-group guests in oxides and nitrides, a site's thermodynamic level in HSE06 moved by 0.05 eV in VASP at the same structures (root mean square), by 0.2 in a cell four times as large, and by 0.2 with 60% more starts, which moved a mean of six sites by 0.1. Most hardly moved, and a few by 1 eV or more. Those starts moved HSE06's vertical levels by 0.4 eV, and formation energies in both HSE06 and r²SCAN by 0.2, apart from two sites in Si₃N₄. Where we compared them, HSE06's gaps of such cells lay from about 1.5 eV under measured ones (SiO₂ and AlN) to about 1 over (Nb₂O₅), so whether a level near an edge is in a real film's gap isn't settled.", "check_against_measurements": "In HSE06, eleven vertical levels in amorphous oxides were 0.9 eV from measured absorption, photoemission and detrapping energies (root mean square), which misses our bar of 0.6, though an absorption also has the attraction that these leave out. The error in a change was 1.2 eV, against 2.1 for predicting none. HSE06's thermodynamic levels in two silicate glasses failed against redox potentials in melts: under 80% of pairs were in order, and changes were worse than predicting none. A melt compensates each charge and these cells don't, and the errors follow the defect's charge, by about 1 eV for each unit.", "definitions": "A level is the Fermi level at which two relaxed charges are equal in energy, whatever barrier lies between them. A vertical level keeps the atoms of its first charge, and has no attraction between electron and hole. Each method's edges are its own highest filled and lowest empty levels of the same cell with nothing added. They can be tail states, and they and the film's own traps can lie on the miscoordinated atoms that a fast quench leaves. U is the level at which a charge gains an electron less that at which it loses one. It is given only at sites where every carrier is on or beside the defect, and the spin on the Fe changes in both steps with no bond between anions made or broken, so its mean needn't be the difference of the mean levels. A carrier counts as spread if under about half of it lies in a sphere of 15 atoms' volume. So small a cell can't hold a shallow, hydrogen-like state. A state with no unpaired electron is spin-restricted. Each method has its own state of each charge, which is the lowest that it found, except that one with a spread carrier has to be 0.7 eV lower to count, and one with a carrier trapped elsewhere 0.5 eV. Charges that weren't tried can be lower, as the film itself can trap further carriers. A bond is any contact within 0.45 Å of the covalent radii's sum that no third atom bridges at over 80°. Formation energies have the Fermi level at the method's own valence edge, and exchange atoms with bcc Fe and Si. They leave out what the glass itself gained, where undoing the defect shows a gain. If the Fe held all the change, its formal valence would be the charge plus 4. An atom's spin or share is that in its Voronoi cell.", "charges_tried": ["+1", "0", "−1", "−2", "−3"], "site": "4 of 6", "place_angstrom": [8.12, 3.38, 9.85], "bonds_of_the_Si_that_was_there_in_r2scan": "O at 1.60, O at 1.61, O at 1.63, O at 1.67 Å", "the_host_cells_atoms_by_number_of_bonds_in_r2scan": {"Hf": {"5": 4, "6": 9, "7": 5}, "O": {"2": 37, "3": 33, "4": 2}, "Si": {"4": 18}}, "structure_before_relaxing_made_from_the_r2scan_host": {"lattice_angstrom": [[11.671, 0.136, -0.065], [0.136, 11.793, 0.113], [-0.066, 0.114, 11.023]], "positions_angstrom": {"Hf1": [11.41, 11.2, 8.56], "Hf2": [4.65, 9.94, 5.41], "Hf3": [6.62, 8.73, 2.95], "Hf4": [5.67, 0.86, 3.98], "Hf5": [9.27, 8.8, 1.05], "Hf6": [10.23, 3.2, 1.16], "Hf7": [3.83, 8.27, 1.97], "Hf8": [5.29, 6.45, 5.55], "Hf9": [5.61, 5.52, 9.22], "Hf10": [6.31, 8.98, 8.08], "Hf11": [10.28, 2.3, 8.36], "Hf12": [6.39, 11.01, 0.47], "Hf13": [8.24, 10.66, 5.15], "Hf14": [5.71, 2.35, 0.66], "Hf15": [7.97, 11.83, 8.65], "Hf16": [9.15, 7.39, 5.7], "Hf17": [7.79, 4.68, 6.71], "Hf18": [9.25, 2.15, 4.93], "O19": [7.54, 10.64, 6.95], "O20": [0.67, 1.09, 8.43], "O21": [11.48, 3.58, 7.49], "O22": [1.17, 6.86, 9.68], "O23": [1.81, 2.32, 6.34], "O24": [0.93, 4.69, 5.54], "O25": [10.71, 7.82, 8.32], "O26": [3.38, 10.98, 4.02], "O27": [9.76, 3.53, 10.1], "O28": [8.96, 8.13, 10.3], "O29": [9.8, 1.26, 1.34], "O30": [9.29, 5.88, 3.7], "O31": [0.27, 10.84, 6.74], "O32": [4.72, 10.29, 7.57], "O33": [9.98, 5.2, 1.3], "O34": [6.14, 0.87, 2.03], "O35": [3.28, 0.73, 7.89], "O36": [2.2, 9.01, 2.75], "O37": [5.1, 0.8, 10.74], "O38": [0.75, 9.47, 9.25], "O39": [7.55, 3.04, 0.27], "O40": [1.28, 7.79, 7.23], "O41": [2.63, 3.85, 2.88], "O42": [7.49, 4.55, 8.91], "O43": [5.82, 8.44, 6.19], "O44": [0.48, 3.04, 1.47], "O45": [7.77, 3.82, 4.8], "O46": [8.24, 8.19, 7.69], "O47": [6.71, 10.28, 9.63], "O48": [8.19, 11.91, 10.83], "O49": [2.85, 3.02, 0.34], "O50": [10.01, 11.86, 4.85], "O51": [3.21, 7.4, 0.32], "O52": [4.95, 3.49, 9.88], "O53": [6.02, 0.78, 8.04], "O54": [11.15, 2.63, 5.03], "O55": [9.58, 10.19, 8.83], "O56": [1.72, 5.28, 0.78], "O57": [2.62, 9.2, 5.48], "O58": [9.0, 2.96, 6.75], "O59": [11.02, 7.04, 5.2], "O60": [4.76, 8.36, 3.94], "O61": [8.16, 2.05, 8.95], "O62": [5.77, 5.23, 7.15], "O63": [3.35, 5.34, 9.81], "O64": [4.64, 2.51, 4.15], "O65": [10.49, 0.72, 9.95], "O66": [5.55, 7.44, 8.97], "O67": [5.17, 9.63, 1.46], "O68": [9.67, 0.57, 7.51], "O69": [6.45, 5.68, 0.0], "O70": [5.45, 6.95, 2.13], "O71": [7.2, 4.95, 2.42], "O72": [1.85, 6.92, 4.72], "O73": [10.32, 10.45, 0.78], "O74": [4.59, 5.15, 4.21], "O75": [0.56, 10.4, 4.23], "O76": [7.75, 9.99, 1.79], "O77": [9.26, 3.27, 3.03], "O78": [0.17, 5.55, 3.18], "O79": [9.28, 5.81, 6.89], "O80": [6.27, 10.54, 4.17], "O81": [7.31, 6.32, 5.37], "O82": [7.77, 7.42, 1.72], "O83": [2.49, 3.04, 8.75], "O84": [10.49, 7.73, 2.14], "O85": [10.0, 9.55, 5.61], "O86": [8.04, 8.71, 4.37], "O87": [7.51, 0.94, 4.7], "O88": [4.97, 3.69, 1.9], "O89": [4.8, 0.22, 5.76], "O90": [3.67, 6.99, 6.59], "Si91": [9.37, 8.56, 8.81], "Si92": [6.72, 6.18, 1.47], "Si93": [3.33, 3.66, 9.94], "Si94": [0.61, 7.98, 8.66], "Si95": [10.43, 6.18, 2.49], "Si96": [9.82, 11.92, 0.34], "Si97": [11.12, 10.73, 5.34], "Si98": [4.7, 0.16, 7.4], "Si99": [4.22, 3.85, 3.33], "Si100": [2.11, 9.98, 4.02], "Si101": [0.49, 3.26, 6.1], "Si102": [2.05, 1.76, 7.84], "Si103": [0.53, 5.99, 4.7], "Si104": [2.3, 6.34, 10.68], "Si105": [1.89, 3.8, 1.45], "Si106": [8.33, 4.56, 3.47], "Si107": [2.34, 7.66, 6.06], "Fe108": [8.12, 3.38, 9.85]}}, "gap_in_hse06_ev": 5.93, "gap_in_r2scan_ev": 4.77, "levels": [{"charges": "+1/0", "above_valence_edge_in_hse06_ev": 2.06, "below_conduction_edge_in_hse06_ev": 3.87, "above_valence_edge_in_r2scan_ev": 0.58, "notes_on_hse06": ["Here a carrier lies mainly on the film's atoms beyond the defect's first neighbours at charge +1, in a trap that the film has anyway or that the defect made."]}, {"charges": "0/−1", "above_valence_edge_in_hse06_ev": 1.11, "below_conduction_edge_in_hse06_ev": 4.83, "above_valence_edge_in_r2scan_ev": 0.89}, {"charges": "−1/−2", "above_valence_edge_in_hse06_ev": 3.83, "below_conduction_edge_in_hse06_ev": 2.1, "above_valence_edge_in_r2scan_ev": 3.21}, {"charges": "−2/−3", "above_valence_edge_in_hse06_ev": 5.66, "below_conduction_edge_in_hse06_ev": 0.27, "above_valence_edge_in_r2scan_ev": 4.57}, {"charges": "+1/−1", "above_valence_edge_in_hse06_ev": 1.59, "below_conduction_edge_in_hse06_ev": 4.35, "above_valence_edge_in_r2scan_ev": 0.74, "notes_on_hse06": ["Here a carrier lies mainly on the film's atoms beyond the defect's first neighbours at charge +1, in a trap that the film has anyway or that the defect made."]}], "vertical_levels": [{"from_charge": "0", "to_charge": "−1", "above_valence_edge_in_hse06_ev": 2.57, "below_conduction_edge_in_hse06_ev": 3.37}, {"from_charge": "−1", "to_charge": "0", "above_valence_edge_in_hse06_ev": 0.15, "below_conduction_edge_in_hse06_ev": 5.79}, {"from_charge": "−1", "to_charge": "−2", "above_valence_edge_in_hse06_ev": 5.1, "below_conduction_edge_in_hse06_ev": 0.84}, {"from_charge": "−2", "to_charge": "−1", "above_valence_edge_in_hse06_ev": 2.55, "below_conduction_edge_in_hse06_ev": 3.39}, {"from_charge": "−3", "to_charge": "−2", "above_valence_edge_in_hse06_ev": 4.51, "below_conduction_edge_in_hse06_ev": 1.43}], "u_by_charge_in_hse06_ev": {"−1": 2.73, "−2": 1.83}, "states_in_hse06": [{"charge": "+1", "unpaired_electrons": 5, "carriers": "some trapped elsewhere in the film", "lowest_of_the_charges_tried_at_fermi_levels": "below 1.59 eV", "formation_energy_in_r2scan_ev": 5.12, "correction_included_in_hse06_ev": 0.28, "bonds_of_the_added_Fe": "O at 1.86, O at 1.90, O at 2.01, O at 2.08, O at 2.08 Å", "new_bonds_between_anions": ["O58–O61 at 1.44 Å"], "atoms_with_most_spin": [{"atom": "Fe108", "spin": 4.26}, {"atom": "O39", "spin": 0.24, "from_the_added_atom_angstrom": 1.9, "bonds": "Fe at 1.86, Hf at 1.99, Hf at 2.45 Å"}, {"atom": "O42", "spin": 0.15, "from_the_added_atom_angstrom": 1.9, "bonds": "Fe at 1.90, Hf at 2.05, Hf at 2.09 Å"}, {"atom": "O27", "spin": 0.11, "from_the_added_atom_angstrom": 2.0, "bonds": "Hf at 1.98, Fe at 2.01, Hf at 2.11 Å"}], "trapped_pairs": [{"what": "two holes, in a new bond", "mainly_on": [{"atom": "O58", "from_the_added_atom_angstrom": 3.7, "bonds": "O at 1.45, Hf at 2.19, Hf at 2.27, Hf at 2.34 Å"}, {"atom": "O61", "from_the_added_atom_angstrom": 3.1, "bonds": "O at 1.45, Hf at 2.16, Hf at 2.24 Å"}]}], "other_minima": [{"uncorrected_energy_over_this_in_hse06_ev": 0.58, "unpaired_electrons": 5, "carriers": "on or beside the defect"}, {"uncorrected_energy_over_this_in_hse06_ev": 1.39, "unpaired_electrons": 5}], "unpaired_electrons_tried_in_either_method": [1, 3, 5], "starts": {"HSE06": 4, "r²SCAN": 18}, "largest_force_ev_per_angstrom": 0.036, "relaxed_positions_of_atoms_that_moved_over_0.15_angstrom": {"Hf6": [10.23, 2.95, 1.39], "Hf9": [5.71, 5.61, 9.34], "Hf11": [10.4, 2.43, 8.76], "Hf14": [6.03, 2.45, 0.68], "Hf17": [7.81, 4.91, 6.95], "Hf18": [9.23, 1.84, 5.57], "O21": [11.37, 3.66, 7.61], "O23": [1.73, 2.42, 6.45], "O24": [0.73, 4.68, 5.54], "O27": [10.12, 3.55, 10.36], "O29": [9.97, 1.02, 1.39], "O33": [9.77, 5.13, 1.26], "O37": [5.32, 0.95, 10.7], "O39": [7.93, 3.04, 0.55], "O42": [7.66, 5.06, 9.03], "O44": [0.5, 3.01, 1.66], "O45": [8.11, 3.75, 5.2], "O52": [5.05, 3.61, 10.02], "O54": [10.98, 2.58, 5.28], "O58": [8.51, 2.89, 7.45], "O59": [11.06, 7.14, 5.02], "O61": [8.24, 2.26, 8.72], "O62": [5.76, 5.32, 7.31], "O66": [5.62, 7.53, 9.19], "O68": [9.67, 0.79, 7.35], "O69": [6.8, 5.52, 0.23], "O71": [7.17, 4.93, 2.82], "O72": [1.88, 6.78, 4.68], "O73": [10.3, 10.31, 0.63], "O79": [9.43, 5.87, 6.86], "O82": [7.8, 7.35, 1.89], "O83": [2.64, 3.04, 8.8], "O84": [10.48, 7.61, 2.03], "Si92": [6.77, 6.07, 1.74], "Si101": [0.37, 3.29, 6.22], "Si106": [8.42, 4.43, 3.73], "Fe108": [8.49, 4.67, 10.69]}}, {"charge": "0", "unpaired_electrons": 4, "carriers": "on or beside the defect", "formation_energy_in_r2scan_ev": 5.7, "bonds_of_the_added_Fe": "O at 1.70, O at 1.71, O at 1.79, O at 1.93 Å", "atoms_with_most_spin": [{"atom": "Fe108", "spin": 3.41}, {"atom": "O27", "spin": 0.19, "from_the_added_atom_angstrom": 1.9, "bonds": "Fe at 1.93, Hf at 2.05, Hf at 2.10 Å"}, {"atom": "O42", "spin": 0.13, "from_the_added_atom_angstrom": 1.8, "bonds": "Fe at 1.79, Hf at 2.09, Hf at 2.12 Å"}, {"atom": "O39", "spin": 0.12, "from_the_added_atom_angstrom": 1.7, "bonds": "Fe at 1.71, Hf at 2.00 Å"}], "unpaired_electrons_tried_in_either_method": [0, 2, 4], "starts": {"HSE06": 1, "r²SCAN": 13}, "largest_force_ev_per_angstrom": 0.019, "relaxed_positions_of_atoms_that_moved_over_0.15_angstrom": {"Hf6": [10.38, 3.1, 1.2], "Hf14": [5.55, 2.28, 0.66], "O27": [9.9, 3.46, 10.23], "O34": [6.0, 0.78, 2.02], "O39": [7.48, 2.77, 0.46], "O42": [7.55, 4.76, 8.78], "O44": [0.64, 2.88, 1.47], "O49": [3.06, 2.99, 0.35], "O56": [1.72, 5.15, 0.69], "O61": [8.08, 2.17, 9.0], "O69": [6.55, 5.56, -0.02], "Fe108": [7.98, 3.53, 10.01]}}, {"charge": "−1", "unpaired_electrons": 5, "carriers": "on or beside the defect", "lowest_of_the_charges_tried_at_fermi_levels": "above 1.59 eV and below 3.83 eV", "formation_energy_in_r2scan_ev": 6.59, "correction_included_in_hse06_ev": 0.11, "bonds_of_the_added_Fe": "O at 1.81, O at 1.84, O at 1.85, O at 1.91 Å", "atoms_with_most_spin": [{"atom": "Fe108", "spin": 4.14}, {"atom": "O61", "spin": 0.23, "from_the_added_atom_angstrom": 1.8, "bonds": "Fe at 1.84, Hf at 2.04, Hf at 2.15 Å"}, {"atom": "O39", "spin": 0.22, "from_the_added_atom_angstrom": 1.8, "bonds": "Fe at 1.81, Hf at 1.96, Hf at 2.61 Å"}, {"atom": "O27", "spin": 0.18, "from_the_added_atom_angstrom": 1.9, "bonds": "Fe at 1.91, Hf at 2.05, Hf at 2.09 Å"}], "unpaired_electrons_tried_in_either_method": [1, 3, 5], "starts": {"HSE06": 1, "r²SCAN": 17}, "largest_force_ev_per_angstrom": 0.02, "relaxed_positions_of_atoms_that_moved_over_0.15_angstrom": {"O27": [10.05, 3.44, 10.19], "O29": [9.91, 1.14, 1.39], "O37": [5.24, 0.85, 10.71], "O39": [7.71, 2.94, 0.61], "O42": [7.49, 4.84, 8.79], "Fe108": [8.16, 3.59, 9.98]}}, {"charge": "−2", "unpaired_electrons": 4, "carriers": "on or beside the defect", "lowest_of_the_charges_tried_at_fermi_levels": "above 3.83 eV and below 5.66 eV", "formation_energy_in_r2scan_ev": 9.8, "correction_included_in_hse06_ev": 0.56, "bonds_of_the_added_Fe": "O at 1.87, O at 1.92, O at 2.00, O at 2.02 Å", "atoms_with_most_spin": [{"atom": "Fe108", "spin": 3.62}], "unpaired_electrons_tried_in_either_method": [0, 2, 4], "starts": {"HSE06": 1, "r²SCAN": 17}, "largest_force_ev_per_angstrom": 0.012, "relaxed_positions_of_atoms_that_moved_over_0.15_angstrom": {"Hf6": [10.19, 3.05, 1.2], "Hf11": [10.19, 2.34, 8.52], "Hf14": [6.01, 2.41, 0.68], "O27": [10.21, 3.39, 10.25], "O29": [9.98, 1.07, 1.43], "O37": [5.38, 0.9, 10.67], "O39": [7.89, 2.9, 0.68], "O42": [7.52, 4.99, 8.76], "O44": [0.47, 3.01, 1.63], "O48": [8.29, 11.8, 10.87], "O73": [10.41, 10.31, 0.77], "O79": [9.38, 5.81, 6.76], "Si96": [9.92, 11.8, 0.37], "Fe108": [8.24, 3.78, 10.0]}}, {"charge": "−3", "unpaired_electrons": 3, "carriers": "on or beside the defect", "lowest_of_the_charges_tried_at_fermi_levels": "above 5.66 eV", "formation_energy_in_r2scan_ev": 14.37, "correction_included_in_hse06_ev": 1.31, "bonds_of_the_added_Fe": "O at 1.89, O at 1.92, O at 2.03, O at 2.18 Å", "atoms_with_most_spin": [{"atom": "Fe108", "spin": 3.12}, {"atom": "Hf14", "spin": -0.19, "from_the_added_atom_angstrom": 2.7, "bonds": "O at 1.98, O at 2.00, O at 2.02, O at 2.19, O at 2.29 Å"}], "other_minima": [{"uncorrected_energy_over_this_in_hse06_ev": 0.21, "unpaired_electrons": 5, "carriers": "some trapped elsewhere in the film"}], "unpaired_electrons_tried_in_either_method": [1, 3, 5], "starts": {"HSE06": 2, "r²SCAN": 18}, "largest_force_ev_per_angstrom": 0.029, "relaxed_positions_of_atoms_that_moved_over_0.15_angstrom": {"Hf6": [10.12, 3.03, 1.21], "Hf11": [10.14, 2.35, 8.58], "Hf14": [6.07, 2.53, 0.5], "O20": [0.83, 0.96, 8.46], "O22": [1.02, 6.93, 9.8], "O24": [0.77, 4.69, 5.66], "O27": [10.22, 3.36, 10.28], "O29": [10.06, 1.02, 1.44], "O33": [9.9, 5.1, 1.41], "O37": [5.49, 0.96, 10.59], "O39": [8.01, 2.83, 0.84], "O42": [7.58, 4.96, 8.8], "O44": [0.43, 3.05, 1.73], "O48": [8.34, 11.76, 10.87], "O49": [2.69, 3.07, 0.36], "O52": [4.86, 3.63, 9.94], "O53": [6.09, 0.82, 7.85], "O56": [1.6, 5.32, 0.88], "O62": [5.7, 5.1, 7.11], "O63": [3.14, 5.37, 9.84], "O73": [10.45, 10.28, 0.75], "O75": [0.49, 10.27, 4.17], "O77": [9.28, 3.22, 3.23], "O79": [9.41, 5.81, 6.77], "Si96": [9.97, 11.78, 0.37], "Fe108": [8.07, 3.7, 10.11]}}]}